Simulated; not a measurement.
{"formula": "RhPd2PtGa2", "space_group": "Pmc2_1", "property": "relaxed structure and formation energy", "method": {"name": "r²SCAN", "program": "our DFT code", "known_error": "On alloys and other crystals with few anions or none in our tests, it missed measured formation enthalpies by 0.05 eV per atom and volumes by 1.5% on average. Its competing phases and elements may have used any of our builds. Put on one zero, their energies agreed within 0.13 meV per atom in nine of ten, but about one magnetic run in fifty ended in another state."}, "notes": ["A learned potential took the relaxation's first steps, and DFT finished it. No distortion of lower symmetry was looked for, except any that an order of spins or orbitals brings, so the crystal may be unstable against one.", "The values with spin–orbit coupling rest on a further run, with no atom moved. All the others leave it out. In our tests on six compounds, our DFT code and VASP differed by 0.01 eV per atom on average in the coupling's effect on the formation energy.", "The hull is built from a list of measured and predicted phases of these elements, in the same method. Most of those were relaxed by a learned potential and then loosely by DFT, which in a few left the potential's cell as it was.", "In our tests the cohesive energies of 22 transition metals missed by 0.4 eV per atom on average, and a compound carries its elements' errors in proportion.", "The states at the Fermi level are averaged over about 0.1 eV.", "A label such as Pd1 counts that element's sites, in the structure's order.", "The formation energy is relative to fcc Rh, fcc Pd (ferromagnetic in r²SCAN, unlike the real metal; the moments lower that metal by about 10 meV per Pd atom), fcc Pt and α-Ga.", "Our list of phases has no other structure of this formula, so none was compared."], "values": {"formation_energy_eV_per_atom": -0.6, "energy_above_hull_meV_per_atom": 3, "cohesive_energy_eV_per_atom": 4.77, "band_gap_eV": 0.0, "states_at_fermi_level_per_eV_per_atom": 0.38, "unenhanced_sommerfeld_coefficient_mJ_per_K2_per_mol_of_atoms": 0.89, "density_g_per_cm3": 12.46, "volume_Å3_per_atom": 14.45, "magnetic_order": "none", "formation_energy_with_spin_orbit_eV_per_atom": -0.589, "band_gap_with_spin_orbit_eV": 0.0, "states_at_fermi_level_with_spin_orbit_per_eV_per_atom": 0.38, "dimensions_of_bonding": 3, "is_polar": true, "nearest_neighbours_Å": {"Pt–Ga": 2.52, "Rh–Ga": 2.55, "Pd–Ga": 2.56}, "neighbours": {"Rh": "5 Ga (2 at 2.55, 1 at 2.56 and 2 at 2.86 Å), 2 Rh at 2.80 Å, 2 Pd at 2.85 and 2.99 Å and 4 Pt at 2.86 Å", "Pd1": "5 Ga (4 at 2.57 to 2.60 and 1 at 2.91 Å), 4 Pd (2 at 2.83 and 2 at 2.87 Å), 2 Rh at 2.85 and 2.99 Å and 2 Pt at 2.93 Å", "Pd2": "5 Ga (2 at 2.56, 1 at 2.63 and 2 at 2.92 Å), 6 Pd (2 at 2.81, 2 at 2.83 and 2 at 2.87 Å) and 2 Pt at 2.85 and 2.97 Å", "Pt": "5 Ga (3 at 2.52, 1 at 2.57 and 1 at 2.97 Å), 4 Pd (1 at 2.85, 2 at 2.93 and 1 at 2.97 Å) and 4 Rh at 2.86 Å", "Ga1": "2 Pt at 2.52 Å, 7 Pd (4 at 2.56 to 2.60 and 3 at 2.91 to 2.92 Å) and 1 Rh at 2.56 Å", "Ga2": "3 Pt (1 at 2.52, 1 at 2.57 and 1 at 2.97 Å), 4 Rh (2 at 2.55 and 2 at 2.86 Å) and 3 Pd (2 at 2.57 and 1 at 2.63 Å)"}, "shortest_distances_of_other_pairs_Å": {"Ga–Ga": 3.38, "Pt–Pt": 3.94}, "lowest_mixture_of_other_formulas": [{"formula": "PdPtGa", "space_group": "Pnma", "share_of_atoms": 0.5, "formation_energy_eV_per_atom": -0.641, "structure_is_from": "Alexandria"}, {"formula": "Pd2Ga", "space_group": "Pnma", "share_of_atoms": 0.25, "formation_energy_eV_per_atom": -0.645, "structure_is_from": "the Materials Project"}, {"formula": "Rh2Ga", "space_group": "Pnma", "share_of_atoms": 0.25, "formation_energy_eV_per_atom": -0.487, "structure_is_from": "Alexandria"}], "energy_above_that_mixture_meV_per_atom": 3}, "structure": {"cell": {"a": 4.074, "b": 7.74, "c": 5.497}, "sites": [["Rh", "2a", 0, 0.0361, 0], ["Pd", "2a", 0, 0.3204, 0.3679], ["Pd", "2b", 0.5, 0.4607, 0.0701], ["Pt", "2b", 0.5, 0.1826, 0.6986], ["Ga", "2a", 0, 0.347, 0.8392], ["Ga", "2b", 0.5, 0.1418, 0.235]], "relaxed_in": "r²SCAN", "before_relaxation": {"source": "a calculated one from the Alexandria database", "space_group": "Pmc2_1", "cell": {"a": 4.117, "b": 7.83, "c": 5.535}, "sites": [["Rh", "2a", 0, 0.0348, 0], ["Pd", "2a", 0, 0.3202, 0.3664], ["Pd", "2b", 0.5, 0.4629, 0.0699], ["Pt", "2b", 0.5, 0.1819, 0.6997], ["Ga", "2a", 0, 0.347, 0.84], ["Ga", "2b", 0.5, 0.1426, 0.2331]]}}, "notes_on_the_results": {"notes": ["No lower state came from starting with parallel or opposed spins."]}, "run_times": {"relaxation_and_ground_state": ["The learned potential PET-MAD, first guess at the structure, which DFT may not use (12 atoms): 11 s on 4 vCPUs (AMD EPYC).", "Our DFT code, r²SCAN single point, 9 runs (12 atoms): from 16 s (240 k-points, light settings) to 58 s (480 k-points) on 4 vCPUs (AMD EPYC), summing to 4.6 min.", "Our DFT code, r²SCAN single point, 5 runs (spin-polarised, light settings): from 16 s (12 atoms, 200 k-points) to 38 s (24 atoms, 5×5×5 k-mesh) on 16 vCPUs (AMD EPYC), summing to 2.4 min.", "Our DFT code, r²SCAN relaxation (12 atoms, 240 k-points, 6 steps): 22 s on 16 vCPUs (AMD EPYC).", "Our DFT code, r²SCAN single point with band energies (12 atoms, 280 k-points, bands at 240 k-points): 26 s on 16 vCPUs (AMD EPYC).", "Our DFT code, r²SCAN single point with density of states (12 atoms, 108 k-points, 864-point k-mesh for the density of states): 15 s on 16 vCPUs (AMD EPYC).", "Our DFT code, r²SCAN+SOC single point with density of states (12 atoms, 108 k-points, 864-point k-mesh for the density of states): 57 s on 16 vCPUs (AMD EPYC).", "Together these used 90 vCPU-minutes."]}}